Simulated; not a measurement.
{"formula": "Ca(H2PO2)2", "space_group": "C2/c", "property": "spin–orbit splittings at the band edges", "method": {"name": "r²SCAN with spin–orbit coupling", "program": "dft", "known_error": "In our tests on 11 semiconductors with no atom heavier than tellurium, r²SCAN's split-off energies were typically 5% under the measured ones (in Carrier and Wei, arXiv:cond-mat/0403409), while its gaps are usually too narrow, and its spin splittings have had only one test against measurement (Sakano et al., arXiv:1205.3005)."}, "notes": ["The bands, and so the gap, were made self-consistent with spin–orbit coupling, with no atom moved.", "The crystal has an inversion, which with time reversal keeps every level twofold, so no band's spins are split.", "Coordinates of k are in the reciprocal axes of the conventional cell.", "The remaining notes are on the crystal's structure and ground state.", "The gap in r²SCAN+rVV10 is typically 20 to 30% too narrow, by our tests."], "structure": {"cell": {"a": 14.968, "b": 5.665, "c": 6.483, "beta": 102.4}, "sites": [["Ca", "4e", 0, 0.1712, 0.25], ["H", "8f", 0.1735, 0.2211, 0.9357], ["H", "8f", 0.2239, 0.3104, 0.6473], ["P", "8f", 0.1439, 0.3113, 0.7296], ["O", "8f", 0.0768, 0.1326, 0.6075], ["O", "8f", 0.1114, 0.439, 0.2406]], "relaxed_in": "r²SCAN+rVV10", "starting_structure": "a calculated one from the Materials Project"}, "values": {"r²SCAN_gap_without_the_coupling_eV": 6.12, "r²SCAN_gap_with_the_coupling_eV": 6.12, "valence_top_at": "zone-boundary point k = (1, 0, 0)", "conduction_bottom_at": "Γ", "valence_spin_splitting_meV": 0, "valence_spin_splitting_coefficient_α_eV_Å": 0, "conduction_spin_splitting_meV": 0, "conduction_spin_splitting_coefficient_α_eV_Å": 0}, "ground_state": {"method": "r²SCAN+rVV10", "program": "dft", "energy_above_hull_meV_per_atom": 52, "magnetic_order": "none"}, "notes_on_the_results": {"notes": ["Without the coupling, neither edge is a threefold level that lies clear of the other bands, so no split-off energy is given."]}, "run_times": {"this_property": ["r²SCAN single point (22 atoms, 48 k-points): 10 s on 4 vCPUs (AMD EPYC).", "r²SCAN single point (22 atoms, 162 k-points): 9 s on 16 vCPUs (AMD EPYC).", "r²SCAN single point with band energies, 2 runs (22 atoms, 48 k-points): 7 s (bands at 20 k-points) and 12 s (bands at 105 k-points) on 16 vCPUs (AMD EPYC).", "r²SCAN+SOC single point with band energies (22 atoms, 48 k-points, with a search for the band edges over many further k-points): 32 s on 16 vCPUs (Intel Xeon).", "Together these used 17 vCPU-minutes."]}}